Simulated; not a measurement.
{"formula": "Cs3PaU2As6", "space_group": "C2/m", "property": "altermagnetism and spin splitting", "method": {"name": "r²SCAN+rVV10", "program": "dft", "known_error": "Its classing of a given order agreed with a second analysis for all 137 antiferromagnets in our tests, so it is as sure as the calculated order and structure."}, "notes": ["The values leave out spin–orbit coupling.", "The remaining notes are on the crystal's structure and ground state.", "Few compounds of Pa have been made, so a missing competing phase is likelier than usual.", "A partly filled 5f shell has several states in r²SCAN, and a calculation can end in one that is up to 0.1 eV per atom above the lowest, with another gap and another ranking of the magnetic orders.", "The moments on uranium are the spins alone, without the orbital moment, which opposes the spin and is usually as large or larger. The real moments on uranium, and their order, may be quite different, or they may vanish.", "With spin–orbit coupling a gap in r²SCAN+rVV10 is usually too narrow, so it needn't be nearer the real one than the gap without.", "r²SCAN+rVV10 can choose the wrong magnetic order, or give one to a crystal that really has none."], "caution": "The crystal's structure or ground state is in some doubt; see the notes after the results.", "structure": {"cell": {"a": 7.39, "b": 12.8, "c": 8.644, "beta": 106.56}, "sites": [["Cs", "2a", 0, 0, 0], ["Cs", "4g", 0, 0.3338, 0], ["Pa", "2d", 0, 0.5, 0.5], ["U", "4h", 0, 0.1667, 0.5], ["As", "4i", 0.222, 0, 0.6705], ["As", "8j", 0.2243, 0.3326, 0.6707]], "relaxed_in": "r²SCAN+rVV10", "starting_structure": "a calculated one from the Alexandria database"}, "values": {"is_altermagnet": false, "largest_spin_moment_within_a_sphere_μB": 1.67}, "ground_state": {"method": "r²SCAN+rVV10", "program": "dft", "energy_above_hull_meV_per_atom": 42, "magnetic_order": "antiferromagnetic"}, "notes_on_the_results": {"notes": ["In the calculated order, spins are opposed in all of the U–U pairs at 4.27 Å. The real crystal's pattern can be another.", "It isn't an altermagnet, since an inversion takes one spin's atoms to the other's, which makes the two spins' bands the same at every k-point. None of the orders that were searched is one.", "The remaining notes are on the crystal's structure and ground state.", "At its size, the gap in r²SCAN+rVV10 is typically 20 to 40% too narrow, by our tests, and can be under half the real one."]}}